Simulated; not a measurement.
{"formula": "HgC4N3H5Cl2", "space_group": "P2_1/m", "property": "band gap under pressure", "method": {"name": "r²SCAN+rVV10, from cells of slightly less and more volume with the shape and atoms relaxed, at 0 K", "program": "dft", "known_error": "In our tests of r²SCAN on nine mostly stiff crystals without moments, the gap's dE/d ln V was on average 1.0 eV from the measured one and its dE/dP 7 meV per GPa, though a soft crystal's error per GPa can be many times that."}, "notes": ["Its molecules, chains or layers are only weakly bound to one another, so the modulus, and any slope per GPa, is rough.", "The slopes leave out spin–orbit coupling, which can change them.", "The remaining notes are on the crystal's structure and ground state.", "The gap in r²SCAN+rVV10 is typically 20 to 30% too narrow, by our tests."], "caution": "Some of these results are doubtful; see the notes after them.", "values": {"gap_slope_with_pressure_meV_per_GPa": 6.8, "gap_slope_with_log_volume_eV": -0.11, "least_direct_gap_slope_with_log_volume_eV": -0.11, "hydrostatic_bulk_modulus_GPa": 16.8}, "structure": {"cell": {"a": 3.756, "b": 13.801, "c": 7.025, "beta": 96.64}, "sites": [["Hg", "2a", 0, 0, 0], ["C", "2e", 0.0674, 0.25, 0.083], ["C", "2e", 0.8635, 0.25, 0.4391], ["C", "4f", 0.0861, 0.6646, 0.6581], ["N", "2e", 0.1791, 0.25, 0.9094], ["N", "4f", 0.012, 0.1636, 0.1656], ["H", "2e", 0.7842, 0.25, 0.582], ["H", "4f", 0.128, 0.5946, 0.5943], ["H", "4f", 0.2663, 0.1872, 0.8559], ["Cl", "4f", 0.4781, 0.555, 0.2532]], "relaxed_in": "r²SCAN+rVV10", "starting_structure": "a measured one from the Crystallography Open Database"}, "ground_state": {"method": "r²SCAN+rVV10", "program": "dft", "energy_above_hull_meV_per_atom": 184, "band_gap_eV": 2.86, "band_gap_with_spin_orbit_eV": 2.83, "magnetic_order": "none"}, "notes_on_the_results": {"notes": ["With 2% less and more volume (steps of 0.02 in ln V), and the shape and atoms relaxed, the pressure changes by +0.37 and −0.31 GPa, which is a bulk modulus of 16.8 GPa. Each 1% of volume changes a by 0.39%, b by 0.23% and c by 0.34%, and the angles too.", "The r²SCAN+rVV10 gap changes by +3 meV when squeezed and by −2 meV when stretched, so dE/d ln V is −0.11 eV and dE/dP is 6.8 meV per GPa.", "The gap stays direct, so the least direct gap has nearly the same slope.", "A slope of under 1 eV in the volume is within the method's error, so even its sign is unsure."]}, "run_times": {"this_property": ["r²SCAN+rVV10 relaxation in a fixed cell, 9 runs (30 atoms, 112 k-points): from 19 s (1 step) to 47 s (8 steps) on 16 vCPUs (AMD EPYC), summing to 4.5 min.", "r²SCAN+rVV10 single point with band energies, 3 runs (30 atoms): from 8 s (36 k-points, bands at 28 k-points) to 10 s (24 k-points, bands at 33 k-points) on 16 vCPUs (AMD EPYC), summing to 27 s.", "Together these used 79 vCPU-minutes."]}}